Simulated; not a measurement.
{"series": "Ions by the loss of Cl from BClₙ(PH3), in the gas", "what_changes": "the number of Cl ligands, n", "about": "These values are gathered from the members' own records, and the series may have further members that aren't given here. A pair of members is compared in the methods that have both. The methods disagree on it if two put it in opposite orders, each by more than any stated margin, and it's otherwise too close to tell if one is within that margin. Signs are counted likewise. A percentage is null where the mean size is within the margin. Agreement between methods doesn't show that they're right.", "quantities": [{"quantity": "the threshold at 0 K of dissociative attachment, with the electron on what is lost, in eV"}, {"quantity": "the threshold at 0 K of dissociative ionisation, in eV", "methods_and_checks": ["A threshold is the least energy that an electron has to bring for the parts at rest, with no barrier or resonance calculated, and a negative one means that the step gives out energy. Single points in PySCF, in a triple-zeta basis with diffuse functions (quadruple zeta for CCSD(T)), on ωB97X-D3(BJ) structures, with a shared spin–orbit shift and, unless the value is vertical, zero-point energy. A member may never have been made. Each ion has the lowest form that any start reached. Other isomers weren't searched for, and may lie lower. The check that follows covers only the members that are marked as within it. On 16 measured thresholds of dissociative ionisation (of halomethanes, three hydrides and three carbonyls), ωB97M-V is off by a mean of 0.25 eV (2.1%), which passes the limit of 3% that was set beforehand, as do its trends."], "members": [{"member": "e⁻ + BCl(PH3) → B(PH3)⁺ + Cl + 2 e⁻", "note": "BCl(PH3) has its PH3 only loosely held, 3.0 Å from B at the nearest, with no true bond. The methods disagree on the spin of BCl(PH3): the triplet is lower in PBE0-D3(BJ) and r²SCAN-D4, by up to 0.23 eV. The relaxed BCl(PH3) is taken as the singlet in every method.", "ωB97M-V": 11.67, "PBE0-D3(BJ)": 11.66, "r²SCAN-D4": 11.78, "B2GP-PLYP-D3(BJ)": 11.56, "CCSD(T)": 11.54}, {"member": "e⁻ + BCl2(PH3) → BCl(PH3)⁺ (rearranged) + Cl + 2 e⁻", "note": "BCl(PH3)⁺ has 1 new B–P contact at a bonding distance (1.93 Å). So this value isn't comparable with an intact ion's.", "ωB97M-V": 11.31, "PBE0-D3(BJ)": 11.38, "r²SCAN-D4": 11.36, "B2GP-PLYP-D3(BJ)": 11.16, "CCSD(T)": 11.22}, {"member": "e⁻ + BCl3(PH3) → BCl2(PH3)⁺ + Cl + 2 e⁻", "ωB97M-V": 10.58, "PBE0-D3(BJ)": 10.59, "r²SCAN-D4": 10.57, "B2GP-PLYP-D3(BJ)": 10.48, "CCSD(T)": 10.56}], "agreement": {"margin": 0.05, "all methods": {"on_each_member's_sign": {"agree": 3, "disagree": 0}, "on_each_pair's_order": {"agree": 3, "disagree": 0}}, "PBE0-D3(BJ) against ωB97M-V": {"on_each_member's_sign": {"agree": 3, "disagree": 0}, "on_each_pair's_order": {"agree": 3, "disagree": 0}, "mean_difference": 0.0233, "mean_absolute_difference_as_percent_of_the_mean_size": 0.3, "mean_absolute_difference_in_changes_between_members_as_percent_of_their_mean_size": 7.3}, "r²SCAN-D4 against ωB97M-V": {"on_each_member's_sign": {"agree": 3, "disagree": 0}, "on_each_pair's_order": {"agree": 3, "disagree": 0}, "mean_difference": 0.05, "mean_absolute_difference_as_percent_of_the_mean_size": 0.5, "mean_absolute_difference_in_changes_between_members_as_percent_of_their_mean_size": 11.0}, "B2GP-PLYP-D3(BJ) against ωB97M-V": {"on_each_member's_sign": {"agree": 3, "disagree": 0}, "on_each_pair's_order": {"agree": 3, "disagree": 0}, "mean_difference": -0.12, "mean_absolute_difference_as_percent_of_the_mean_size": 1.1, "mean_absolute_difference_in_changes_between_members_as_percent_of_their_mean_size": 4.6}, "CCSD(T) against ωB97M-V": {"on_each_member's_sign": {"agree": 3, "disagree": 0}, "on_each_pair's_order": {"agree": 3, "disagree": 0}, "mean_difference": -0.08, "mean_absolute_difference_as_percent_of_the_mean_size": 0.7, "mean_absolute_difference_in_changes_between_members_as_percent_of_their_mean_size": 10.1}}}, {"quantity": "the threshold at 0 K of dissociative attachment, with the electron on what remains, in eV"}]}